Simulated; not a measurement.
{"material": "amorphous Hf₃₀Nb₂₇Ti₂₃La₂₀ oxide", "nominal_atomic_percent": {"Hf": 9.88, "La": 6.59, "Nb": 8.9, "O": 67.05, "Ti": 7.58}, "how_its_cells_were_made": "The learned potential PET-MAD-S 1.6 cooled 6 melts of about 102 atoms (starting temperature 4100 to 4500 K) at 91 to 99 K/ps, with its pressure corrected to DFT's, to 45% of their starting temperature, and then to 300 K in a few ps. VASP, in r²SCAN+rVV10 without spin, then relaxed each glass's atoms and volume at 0 K. Springs kept the hot anions from pairing. So fast a quench leaves more disorder than a real glass has, and the composition may really crystallise or unmix.", "cell": "Number 2 of 6. One cell's values scatter about the glass's.", "atoms_in_the_cell": {"Hf": 10, "La": 7, "Nb": 9, "O": 67, "Ti": 7}, "structure": {"method": "A learned potential's quench, last relaxed in r²SCAN+rVV10 by our DFT code.", "cubic_cell_side_angstrom": 11.141, "positions_angstrom": {"Hf": [[8.87, 5.77, 0.78], [10.6, 0.0, 9.51], [5.82, 5.65, 10.57], [7.79, 11.06, 3.99], [4.19, 5.51, 2.8], [8.27, 0.05, 0.8], [0.25, 10.16, 5.76], [7.45, 7.69, 2.93], [3.14, 7.2, 0.27], [10.42, 2.32, 0.59]], "La": [[7.29, 8.58, 10.34], [8.12, 3.21, 9.18], [5.62, 0.13, 7.88], [10.84, 8.94, 1.3], [1.75, 3.82, 5.11], [6.01, 3.05, 5.09], [0.95, 4.18, 9.07]], "Nb": [[10.92, 1.1, 3.66], [3.16, 0.47, 4.94], [0.84, 4.93, 1.36], [7.44, 8.37, 6.53], [2.37, 10.15, 10.12], [4.2, 7.97, 8.53], [4.67, 4.13, 7.91], [6.58, 2.88, 1.62], [9.57, 6.51, 9.01]], "O": [[1.72, 5.81, 11.06], [9.17, 2.52, 6.99], [7.78, 2.89, 3.13], [0.46, 9.51, 10.21], [10.39, 0.29, 0.51], [4.77, 0.08, 5.7], [5.38, 4.88, 6.43], [10.53, 5.32, 4.71], [5.2, 2.01, 0.74], [8.13, 4.32, 5.2], [5.6, 6.77, 3.52], [0.16, 6.39, 8.58], [3.43, 5.68, 4.7], [4.98, 7.68, 10.55], [2.14, 10.47, 6.13], [5.02, 9.49, 1.88], [5.38, 2.43, 7.41], [1.52, 0.48, 9.4], [10.36, 10.93, 7.48], [9.21, 0.57, 2.67], [7.12, 6.98, 1.03], [0.52, 1.84, 2.19], [5.8, 3.9, 9.54], [0.3, 3.94, 6.86], [8.05, 9.38, 1.67], [8.52, 7.17, 5.49], [7.35, 1.17, 5.45], [8.43, 5.82, 2.87], [8.61, 7.9, 8.06], [5.97, 8.72, 8.24], [6.37, 10.86, 10.91], [7.59, 10.19, 6.79], [3.48, 7.55, 6.9], [5.34, 3.8, 2.82], [4.47, 5.97, 8.91], [7.78, 1.0, 8.41], [3.23, 11.04, 3.13], [6.63, 0.67, 2.34], [10.04, 4.06, 1.75], [9.59, 8.1, 3.23], [0.41, 10.37, 3.68], [7.59, 6.09, 9.78], [1.16, 1.37, 5.01], [3.57, 2.35, 4.91], [9.58, 0.02, 5.12], [4.31, 5.5, 0.77], [9.05, 5.04, 7.75], [3.55, 11.11, 0.12], [2.24, 9.05, 0.93], [10.85, 6.44, 1.6], [8.25, 2.11, 0.44], [7.24, 9.19, 4.4], [0.01, 8.22, 5.69], [2.58, 8.09, 9.64], [3.76, 9.97, 8.75], [9.8, 4.81, 10.32], [2.09, 4.64, 2.67], [0.94, 3.41, 0.18], [8.85, 10.29, 10.18], [7.15, 4.4, 0.64], [10.35, 2.09, 9.7], [5.93, 7.46, 6.06], [9.51, 7.45, 10.79], [3.69, 8.68, 4.37], [10.25, 2.86, 4.38], [2.85, 3.87, 7.69], [3.15, 7.26, 2.28]], "Ti": [[9.04, 4.17, 3.63], [4.31, 7.23, 5.21], [5.14, 0.11, 1.01], [8.72, 0.74, 6.85], [10.12, 7.15, 4.67], [9.71, 4.13, 6.31], [3.44, 9.22, 2.61]]}}, "density": {"method": "The volume that VASP's r²SCAN+rVV10 gave after the learned potential's quench.", "known_error": "It was 4% from the measured density (root mean square) in 45 oxide glasses and dense films.", "g_per_cm3": 6.0}, "thermal_conductivity": {"method": "Calculated by the harmonic theory of Allen and Feldman, in r²SCAN+rVV10 without spin, by our plane-wave PAW DFT code. That relaxed the cell's atoms again at its volume, to 0.003 eV/Å, and found its force constants by perturbation theory, at 500 eV and Γ. They were interpolated to 4×4×4 wavevectors, with the long-ranged forces of the Born charges. A mode's diffusivity sums its couplings to the others by the heat flux, and we gave that sum's delta function a Gaussian's standard deviation of 1.1 meV, which is four spacings of the lower half of the modes. The modes have Bose–Einstein statistics, and the structure is frozen at every temperature. Anharmonicity, the long free paths of sound waves, any electrons' heat and a film's interfaces are left out.", "known_error": "It usually reads low, and it failed its check on films. For about 55 bulk oxide glasses at room temperature, it gave a median 0.8 of the measured value, and 0.65 to 1.1 for eight in ten. About a quarter of those were measured as diffusivities, which we multiplied by our own heat capacities. For 19 oxide and nitride films the median was 0.8 too, but that range was 0.5 to 1.6, and it predicted the changes between one laboratory's films no better than assuming none. In–Zn and In–Ga–Zn oxides read 0.45 to 0.75, and no oxide of Hf or Zr could be checked. Other temperatures are nearly unchecked, and the cold values can be much lower still, as Si₃N₄'s was at 100 K.", "at_300_k_w_per_m_k": 0.696, "along_x_y_and_z_at_300_k_w_per_m_k": [0.633, 0.751, 0.704], "by_temperature_w_per_m_k": {"100 K": 0.347, "150 K": 0.474, "200 K": 0.571, "250 K": 0.643, "300 K": 0.696, "400 K": 0.764, "500 K": 0.802, "600 K": 0.826}}, "dielectric_response": {"method": "Perturbation theory in r²SCAN+rVV10 by our DFT code, on a shifted 2×2×2 mesh, with the ions' part from the harmonic modes at Γ. One soft mode can dominate that part in a cell.", "known_error": "These weren't themselves checked against measurements. In 356 oxide cells both constants were a median 2% above those of a method in VASP, whose static constant erred by about 25% against measured oxides. That one was 1.6 to 1.8 times too high for five of nine films with much La or Zr, and only 0.4 to 0.6 of the four highest measured constants, those of Nb₂O₅, SrTa₂O₆, LaLuO₃ and a bismuth borate.", "electronic_dielectric_constant": 4.39, "static_dielectric_constant": 21.8, "mean_born_charges_e": {"Hf": 4.87, "La": 4.41, "Nb": 5.67, "O": -2.47, "Ti": 4.99}}, "run_times": ["r²SCAN+rVV10 relaxation, perturbation theory with a field and Allen–Feldman sums in our DFT code (100 atoms): 720 s on 16 vCPUs (AMD EPYC)."]}